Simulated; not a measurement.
{"formula": "Cd3SeS2", "space_group": "Fdd2", "property": "point defect", "of": {"defect": "N on S's site", "site": ["S", "8a", 0, 0, 0.6293]}, "method": {"name": "r²SCAN+rVV10 supercell at one k-point, searched from several starting structures in PBEsol, corrected for its size, and set against HSE06's band edges", "program": "VASP 6.6.1, with our DFT code for the band edges and the permittivity, and pydefect 0.10.1 for the correction", "known_error": "Twenty-four acceptors' levels were 0.26 eV from measured ones on average, and mostly too deep; formation energies were 0.5 eV off for Schottky and Frenkel pairs, nearly all in halides, and a like calculation of neutral oxygen vacancies was 0.8 eV off."}, "notes": ["N₂ is taken as no richer than at 1000 K and 1 bar, and all else is at 0 K.", "The remaining notes are on the crystal's structure and ground state.", "The gap in r²SCAN+rVV10 is typically 20 to 30% too narrow, by our tests."], "caution": "Some of these results are doubtful; see the notes after them.", "values": {"host_band_gap_eV": 1.89, "stable_charges": null, "transition_levels": [{"charges": "+2/+1", "above_valence_band_eV": null, "below_conduction_band_eV": null}, {"charges": "+1/0", "above_valence_band_eV": null, "below_conduction_band_eV": null}, {"charges": "0/-1", "above_valence_band_eV": 0.56, "below_conduction_band_eV": 1.33}], "formation_energy_with_fermi_level_at_valence_band_top_eV": {"+3": 3.19, "+2": 3.16, "+1": null, "0": 3.33, "-1": 3.9}, "formation_energy_with_fermi_level_in_mid_gap_eV": 2.95, "growth_for_these_energies": {"favours_the_defect": "most", "chemical_potentials_from_elements_at_0_K_eV": {"N": -1.03, "S": -1.57}, "in_equilibrium_with": ["elemental Cd", "N₂ gas at 1000 K and 1 bar", "solid CdS from the Materials Project"]}, "unpaired_electrons": {"+2": 1, "+1": 0, "0": 1, "-1": 0}}, "structure": {"cell": {"a": 8.391, "b": 25.18, "c": 11.857}, "sites": [["Cd", "16b", 0.0003, 0.2462, 0], ["Cd", "16b", 0.007, 0.0815, 0.5045], ["Cd", "16b", 0.0073, 0.4174, 0.5066], ["Se", "16b", 0.0007, 0.3317, 0.1283], ["S", "8a", 0, 0, 0.1292], ["S", "8a", 0, 0, 0.6293], ["S", "16b", 0.0004, 0.1656, 0.1284]], "relaxed_in": "r²SCAN+rVV10", "starting_structure": "a calculated one from the Alexandria database"}, "ground_state": {"method": "r²SCAN+rVV10", "program": "our DFT code", "energy_above_hull_meV_per_atom": 5, "magnetic_order": "none"}, "notes_on_the_results": {"notes": ["Charges from +3 to −1 were calculated, in a supercell of 72 atoms whose images lie 11.9 Å apart. There, at one mean-value k-point, away from Γ, VASP relaxed 20 defect structures with PBEsol, and then, with r²SCAN+rVV10, the best at each charge that the defect held. A relaxation stops, often at its first step in the second functional, once it is predicted to gain under 4 meV more in the first or 8 meV in the second, and that gain is counted. One that runs out of steps may have up to 50 meV left. The size correction (after Kumagai and Oba) uses a static permittivity of 9.3. Of three sites it is on the one that is lowest at a charge of −1, by 0.02 and 0.04 eV in PBEsol. Its other charges were started only there, and on another site its levels may differ.", "Aligned by the mean electrostatic potential, HSE06's valence-band top lies 0.33 eV below r²SCAN+rVV10's, and its conduction-band bottom 0.25 eV above r²SCAN+rVV10's, whose gap is 1.31 eV with the supercell's settings. Unless it is said below, a deep level stays put while those edges move, so its depth changes by that edge's shift.", "It isn't clear whether one of its orbitals shifts with a band edge from r²SCAN to HSE06, which leaves its donor level unsettled.", "At a charge of −1, it has 4 Cd at 2.16 Å, where S had 4 Cd at 2.53 Å. At a charge of 0, with one unpaired electron and 32% of the atoms' spin on one N, it has 4 Cd at 2.18 Å, where S had 4 Cd at 2.53 Å. At a charge of +2, with one unpaired electron and 75% of the atoms' spin on one N, it has 1 S at 1.66 Å and 2 Cd at 2.27 Å, where S had 4 Cd at 2.53 Å (of which 2 Cd are now 3.01 to 4.58 Å away), and lies 1.4 Å off the site, and one S atom has moved 1.5 Å towards the defect's site.", "At a charge of +1 it or the atoms near it can rearrange, but the best such structure that was found misses being stable by 0.33 eV where it comes nearest: it has 1 S at 1.79 Å and 3 Cd at 2.22 to 2.25 Å, where S had 4 Cd at 2.53 Å (of which 1 Cd is now 4.47 Å away), and lies 1.3 Å off the site, and one S atom has moved 1.2 Å towards the defect's site.", "These energies put the crystal 5 meV per atom above its competing phases of other formulas, which is within the functional's error, so it is taken as level with them, which narrows the chemical potentials' range or fixes them.", "The following capture's numbers are only for information, and aren't settled, since its level may in truth be shallow. At a charge of 0 the defect can capture an electron from the conduction-band bottom, which frees 1.33 eV. The atoms then move, by 1.0 amu^½ Å in mass-weighted distance, and give 0.12 eV to phonons, so the emission peaks at 1.21 eV. Of that relaxation, 0.08 eV is the correction for the cell's size, mostly for the ions' polarisation beyond it. The motion and its forces are only those within the cell. They relax too little within the cell for the phonons' energy to be told from noise, but by a classical estimate the band is 0.18 eV wide at half its height at 300 K. As it came, that energy is 27 meV, for a Huang–Rhys factor of 4.3, which is only for information. The two states' parabolas cross 3.1 eV up, which is the classical barrier to capture without light. Any error in HSE06's gap passes into these energies.", "The closed shell at a charge of +1 came out unstable beside a stable open one, from whose structure it wasn't started. So a lower form or spin of it may have been missed, and its energy and levels aren't settled.", "These numbers aren't settled, and are only for information. The charges that came out stable are +2, 0 and −1. With the Fermi level at the valence-band top, the formation energy came out at 3.58 eV at a charge of +1. Counted from the valence-band top, the runs put the level (+2/0) at 0.09 eV.", "The depth of the level (0/−1) is nearly all the valence-band top's move to HSE06's and the size correction, so it may in truth be shallow. Only the nearest neighbours are listed, so longer bonds may be left out."]}, "run_times": {"this_property": ["Our DFT code, r²SCAN single point (24 atoms, 25 k-points): 76 s on 4 vCPUs (AMD EPYC).", "Our DFT code, r²SCAN single point (24 atoms, 75 k-points): 25 s on 16 vCPUs (AMD EPYC).", "Our DFT code, r²SCAN single point with band energies (24 atoms, 25 k-points, bands at 33 k-points): 31 s on 16 vCPUs (AMD EPYC).", "Our DFT code, r²SCAN single point with band energies (24 atoms, 25 k-points, bands at 4 k-points): 43 s on 4 vCPUs (AMD EPYC).", "Our DFT code, HSE06 single point (24 atoms, 32 k-points): 5.1 min on 32 vCPUs (AMD EPYC).", "Our DFT code, r²SCAN single point with band energies (24 atoms, 32 k-points, bands at 4 k-points): 32 s on 4 vCPUs (AMD EPYC).", "Our DFT code, r²SCAN DFPT Γ-point phonons, permittivity and Born charges with their ground state (24 atoms, 48 k-points, 160-point k-mesh for the density and further k-points of its own for the field's response): 8.0 min on 16 vCPUs (AMD EPYC).", "pydefect, finite-size charge corrections, 27 runs: 2 to 3 s each on 4 vCPUs (AMD EPYC), summing to 62 s.", "Its runs, timed or not, include those on the perfect crystal, and any on an element, but not those behind its hull of competing phases."]}}